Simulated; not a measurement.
{"formula": "MnGeP2", "space_group": "I-42d", "property": "an insulator's band gap by Slater's half-occupation idea, a semilocal stand-in for GW", "method": {"name": "the DFT-1/2 method, starting from the crystal as relaxed in r²SCAN", "program": "VASP 6.6.1; Quantum ESPRESSO 7.5 for the free atoms' tabulated potentials", "run_in": "PBEsol-1/2", "in_general": "Ferreira, Marques and Teles's method (2008) adds to PBEsol the change in an atom's potential on losing half an electron, cut off to give the widest gap. It is self-consistent, without spin–orbit coupling. Against Tran and Blaha's measured gaps (2017), ours average 0.3 eV too wide for 32 semiconductors (at worst 1.0), and too narrow for five wide-gap oxides (0.5), seven wide-gap halides (1.0), and copper(I) oxide and halides (0.9). Quantum ESPRESSO's atomic code gives that change in the potential, and VASP the levels. Our own scripts trim the change, add it to the PAW data, choose the shells and radii, and find the band edges.", "caveats": ["The method is poor for magnets. In our tests the gaps of Fe₂O₃, MnO and NiO lay 0.6, 1.6 and 3.3 eV under the measured ones, Cr₂O₃'s wasn't widened, and CoO's and EuO's stayed closed. Both spins have the same correction here, but Doumont, Tran and Blaha (2019) did little better on the first five with one that depends on the spin. It can also err the other way: ferromagnetic GdN got a least direct gap of 1.9 eV, for a measured optical gap of 0.9 (Trodahl et al., 2007).", "Its base functional and its rule for d shells were kept here partly because the alternatives overshot measured gaps further, and this crystal may have been among those compared."]}, "notes": ["In plain PBEsol, the valence top's projection on the atoms' orbitals is 59% Mn d and 31% P p. Half an electron was taken from each of Mn 3d and P 3p.", "The method is poor for magnets. In our tests the gaps of Fe₂O₃, MnO and NiO lay 0.6, 1.6 and 3.3 eV under the measured ones, Cr₂O₃'s wasn't widened, and CoO's and EuO's stayed closed. Both spins have the same correction here, but Doumont, Tran and Blaha (2019) did little better on the first five with one that depends on the spin. It can also err the other way: ferromagnetic GdN got a least direct gap of 1.9 eV, for a measured optical gap of 0.9 (Trodahl et al., 2007)."], "caution": "Some of these results are doubtful; see the notes after them.", "values": {"band_gap_in_PBEsol-1/2_in_eV": 1.1, "excess_of_the_least_direct_gap_over_the_band_gap_in_PBEsol-1/2_in_eV": 0.15}, "structure": {"cell": {"a": 5.578, "c": 10.585}, "sites": [["Mn", "4a", 0, 0, 0], ["Ge", "4b", 0, 0, 0.5], ["P", "8d", 0.2631, 0.25, 0.125]], "relaxed_in": "r²SCAN", "starting_structure": "a calculated one from the Alexandria database"}, "notes_on_the_results": {"notes": ["Band gap in PBEsol-1/2, by VASP, on the structure and in the magnetic order that r²SCAN gave: 1.10 eV, indirect, from a point near k = (0.33, 0.1, 1) to the zone-boundary point k = (0, 0, 1). The least direct gap is 1.26 eV, at a point near k = (0.14, 0, 1). It began from free atoms with the ground state's moments, so a shell that has a choice of orbitals may have filled others than the ground state's. Here k is in the reciprocal axes of the conventional cell.", "The radii were scanned on a coarser k-mesh, where plain PBEsol gives a gap of 0.60 eV. Each shell was scanned with the other kept shells corrected. With Mn 3d's potential cut off at 0.61, 0.71 and 0.83 Å, the gap is 1.12, 1.13 and 1.11 eV, against 1.02 without it, so 0.69 Å was taken, at the peak of a curve through those. With P 3p's potential cut off at 1.50, 1.75 and 2.05 Å, the gap is 1.08, 1.13 and 1.08 eV, against 0.63 without it, so 1.75 Å was taken.", "With the correction, the projection is 58% Mn d and 32% P p at the valence top, and 65% Mn d, 15% Ge s and 14% P p at the conduction bottom. Both edges have much Mn d in them. The correction lowers all of a shell's orbitals alike, so the method is unreliable for such a gap.", "Band gap in r²SCAN itself, by our DFT code in the ground state: 1.11 eV, indirect, from Γ to the zone-boundary point k = (0, 0, 1).", "Moments within atomic spheres in PBEsol-1/2: Mn 3.93 μB (r²SCAN has 3.91)."], "on_the_method": {"caveats": ["The least direct gap is 1.26 eV, at a point near k = (0.14, 0, 1). It began from free atoms with the ground state's moments, so a shell that has a choice of orbitals may have filled others than the ground state's.", "With the correction, the projection is 58% Mn d and 32% P p at the valence top, and 65% Mn d, 15% Ge s and 14% P p at the conduction bottom. Both edges have much Mn d in them. The correction lowers all of a shell's orbitals alike, so the method is unreliable for such a gap."]}}, "run_times": {"this_calculation": ["VASP, PBEsol-1/2 ground state and band-edge search, with the coarser runs that choose the correction (8 atoms, 75 k-points, spin-polarised): 7.9 min on 16 vCPUs (Intel Xeon)."]}}